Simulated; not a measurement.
{"formula": "Mg4Sb2O9", "space_group": "P-3c1", "property": "point defect", "of": {"defect": "Cl on O's site", "site": ["O", "12g", 0.0288, 0.3525, 0.9144]}, "method": {"name": "HSE06 supercell at one k-point, with the atoms held where r²SCAN left them after a search in PBEsol, and corrected for its size", "program": "VASP 6.6.1, with our DFT code for the band gap and the permittivities, and pydefect 0.10.1 for the correction"}, "notes": ["Charges from +1 to −1 were calculated, in a supercell of 120 atoms whose images lie 10.3 Å apart. There, at one mean-value k-point, away from Γ, VASP relaxed twelve defect structures with PBEsol, and then, with r²SCAN, the best at each charge that the defect held. A relaxation stops, often at its first step in the second functional, once it is predicted to gain under 4 meV more in the first or 8 meV in the second, and that gain is counted. One that runs out of steps may have up to 50 meV left. The size correction (after Kumagai and Oba) uses a static permittivity of 8.3 to 11.1 by axis. Of two sites it is on the one that is lowest at a charge of +1, by 0.43 eV in PBEsol. Its other charges were started only there, and on another site its levels may differ.", "VASP then ran HSE06 on three of the defect's structures and on the perfect cell, with the atoms held. Those are the states that were stable in r²SCAN or might become so, and the hybrid hasn't tested any other charge. The valence-band top is the perfect cell's highest level, moved by r²SCAN's step from its k-point to the true top, and the gap of 4.8 eV is HSE06's by our DFT code. These values leave out spin–orbit coupling, which hardly changes the ground state's gap.", "Only the nearest neighbours are listed, so longer bonds may be left out.", "The remaining notes are on the crystal's structure and ground state.", "The gap in r²SCAN is typically 20 to 30% too narrow, by our tests."], "caution": "Some of these results are doubtful; see the notes after them.", "values": {"host_band_gap_eV": 4.82, "stable_charges": null, "transition_levels": [{"charges": "+1/-1", "above_valence_band_eV": null, "below_conduction_band_eV": null}]}, "structure": {"cell": {"a": 5.169, "c": 13.962}, "sites": [["Mg", "4d", "1/3", "2/3", 0.0175], ["Mg", "4d", "1/3", "2/3", 0.3131], ["Sb", "4c", 0, 0, 0.1441], ["O", "6f", 0.2864, 0, 0.25], ["O", "12g", 0.0288, 0.3525, 0.9144]], "relaxed_in": "r²SCAN", "starting_structure": "a calculated one from the Alexandria database"}, "ground_state": {"method": "r²SCAN", "program": "our DFT code", "energy_above_hull_meV_per_atom": 0, "magnetic_order": "none"}, "notes_on_the_results": {"notes": ["As the Fermi level rises through the gap, the defect's charge seems to go from +1 to −1. (+1/−1) isn't settled: at a charge of 0, the study in r²SCAN, with self-interaction taken out, traps its electron, and the hybrid binds it less than that study does, and by under 0.6 eV if at all, on a structure from that study. Whatever that state's energy, the charges +1 and −1 cross 4.47 eV above the valence-band top and 0.35 eV below the conduction-band bottom, so the donor level is at least that deep. The charge of −1 may not be stable at all, since the state at a charge of 0 may lie lower.", "Counting from the valence-band top, the study from r²SCAN's energies, in the same gap, has (+1/0) at 3.79 eV. That study's energy at a charge of 0 isn't plain r²SCAN's, whose self-interaction tends to spread a carrier. The trapped electron's energy is taken from its orbital, as calculated in the same structure without that carrier. Not all of that study's levels are settled.", "At a charge of +1, it has 3 Mg at 2.30 to 2.42 Å, 1 Sb at 2.34 Å and 1 O at 2.79 Å, where O had 1 Sb at 1.93 Å, 3 Mg at 2.06 to 2.15 Å and 1 O at 2.77 Å. At a charge of −1, it has 3 Mg at 2.19 to 2.37 Å, 1 Sb at 2.59 Å and 1 O at 2.67 Å, where O had 1 Sb at 1.93 Å, 3 Mg at 2.06 to 2.15 Å and 1 O at 2.77 Å, and lies 0.5 Å off the site.", "With self-interaction taken out, the study in r²SCAN traps an electron 1.03 eV from the conduction-band bottom, at a charge of 0. Methods can differ by half an eV or more on such a carrier, even on one structure.", "These further numbers aren't settled. A state at a charge of 0 isn't counted, since a carrier is bound less than in r²SCAN with its self-interaction taken out. If it is counted, then by HSE06's own states, at +1, 0 and −1, the metastable (+1/0) lies 0.34 eV below the conduction-band bottom.", "No starting structure put a second electron into the first one's distortion, so a state with two may lie lower than any here, which would deepen its level or add one.", "HSE06 often makes so wide a gap too narrow, by a few tenths of an eV or, in the widest, by over 2 eV, so levels may lie further from one edge or both than is given, and one just inside the true gap may be missed."], "on_the_method": {"known_error": "Twenty donors' levels were 0.13 eV from measured ones on average, but the eight deeper than 0.1 eV were 0.3 off and the worst 1.2."}}, "run_times": {"this_property": ["Our DFT code, HSE06 single point (30 atoms, 36 k-points): 46 s on 16 vCPUs (AMD EPYC).", "Our DFT code, r²SCAN single point with band energies (30 atoms, 72 k-points, bands at 4 k-points): 16 s on 4 vCPUs (AMD EPYC).", "Our DFT code, r²SCAN DFPT Γ-point phonons, permittivity and Born charges with their ground state (30 atoms, 36 k-points, further k-points of its own for the field's response): 64 s on 16 vCPUs (AMD EPYC).", "pydefect, finite-size charge corrections, 16 runs: 2 to 5 s each on 4 vCPUs, summing to 38 s.", "Its runs, timed or not, include those on the perfect crystal, and the semilocal search for the defect's structures."]}}